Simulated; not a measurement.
{"formula": "Cs3CrH6", "space_group": "Fm-3m", "property": "altermagnetism and spin splitting", "method": {"name": "r²SCAN", "program": "dft", "known_error": "Its classing of a given order agreed with a second analysis for all 137 antiferromagnets in our tests, so it is as sure as the calculated order and structure."}, "notes": ["In the calculated order, spins are opposed in half of the Cr–Cr pairs at 6.53 Å and in all at 9.24 Å. The real crystal's pattern can be another.", "The remaining notes are on the crystal's structure and ground state.", "r²SCAN can choose the wrong magnetic order, or give one to a crystal that really has none."], "caution": "The crystal's structure or ground state is in some doubt; see the notes after the results.", "structure": {"cell": {"a": 9.239}, "sites": [["Cs", "4a", 0, 0, 0], ["Cs", "8c", 0.25, 0.25, 0.25], ["Cr", "4b", 0.5, 0.5, 0.5], ["H", "24e", 0.3105, 0, 0]], "relaxed_in": "r²SCAN", "starting_structure": "a calculated one from the Alexandria database"}, "values": {"is_altermagnet": false, "largest_spin_moment_within_a_sphere_μB": 2.17}, "ground_state": {"method": "r²SCAN", "program": "dft", "energy_above_hull_meV_per_atom": 0, "magnetic_order": "antiferromagnetic"}, "notes_on_the_results": {"notes": ["It isn't an altermagnet, since a translation takes one spin's atoms to the other's, which makes the two spins' bands the same at every k-point. None of the orders that were searched is one.", "The remaining notes are on the crystal's structure and ground state.", "Without a U, the gap in r²SCAN of a compound with moments on an open d shell can be several times too narrow."]}}